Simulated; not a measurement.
{"formula": "BaPdP2O7", "space_group": "Pnma", "property": "lattice thermal conductivity", "of": {"temperature_K": 300}, "method": {"name": "harmonic phonons by finite displacements in r²SCAN", "program": "Our DFT code for the forces and phonopy 4.13 for the interpolation, with our own scripts for the force constants and sums", "known_error": "In our tests of r²SCAN, 11 of 136 crystals with a measured structure had an imaginary mode, and in 7 crystals whose lowest mode was at 20i to 73i cm⁻¹, VASP's lay within 9 cm⁻¹ of it."}, "notes": ["The remaining notes are on the crystal's structure and ground state.", "In our tests on compounds of Rh, Ir, Pd, Pt or Au with oxygen or a halogen, the gap in r²SCAN was typically 30 to 50% narrower than HSE06's, which may itself be too wide."], "caution": "Some of these results are doubtful; see the notes after them.", "values": {"conductivity_W_per_m_K": null}, "structure": {"cell": {"a": 13.947, "b": 6.101, "c": 7.549}, "sites": [["Ba", "4c", 0.2389, 0.25, 0.2503], ["Pd", "4a", 0, 0, 0], ["P", "4c", 0.1196, 0.25, 0.7245], ["P", "4c", 0.416, 0.25, 0.817], ["O", "4c", 0.024, 0.25, 0.6046], ["O", "4c", 0.2047, 0.25, 0.6049], ["O", "4c", 0.3452, 0.25, 0.9639], ["O", "8d", 0.0913, 0.5398, 0.2043], ["O", "8d", 0.1161, 0.0419, 0.841]], "relaxed_in": "r²SCAN", "starting_structure": "a calculated one from the Materials Project"}, "ground_state": {"method": "r²SCAN", "program": "our DFT code", "energy_above_hull_meV_per_atom": 0, "magnetic_order": "none"}, "notes_on_the_results": {"notes": ["No conductivity was calculated, since the Boltzmann equation needs every phonon to be real.", "There are imaginary modes at 3 of the 8 wavevectors that were calculated. The lowest calculated mode is 21i cm⁻¹ at Γ. It has 58% of its kinetic energy on O, 25% on Pd and 13% on P. O moves furthest. So the crystal would probably distort at 0 K, unless zero-point motion prevents it. Heat can make such a structure stable, which harmonic phonons can't show."]}, "run_times": {"this_property": ["Our DFT code, r²SCAN single point, 174 runs: from 20 s (44 atoms, 48 k-points) to 3.5 min (88 atoms, 24 k-points) on 16 vCPUs, summing to 2.6 h.", "Our DFT code, r²SCAN DFPT permittivity and Born charges with their ground state (44 atoms, 40 k-points, further k-points of its own for the field's response): 2.9 min on 16 vCPUs (AMD EPYC).", "phonopy, phonon spectrum and thermal properties from given force constants (44 atoms): 13 s on 4 vCPUs (AMD EPYC).", "phonopy, phonon density of states from given force constants (44 atoms): 4 s on 4 vCPUs (AMD EPYC).", "Together these used 43 vCPU-hours."]}}